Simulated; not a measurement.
{"formula": "ZrO2", "space_group": "Fm-3m", "property": "relaxed structure and ground state", "method": {"name": "SCAN", "program": "VASP 6.6.1", "in_general": "The crystal is relaxed with density functional theory in VASP, a plane-wave PAW code, using SCAN, a meta-GGA functional, with spin. DFT starts from a learned potential's guess (PET-MAD or PET-OMat) where that lies near the starting structure, and from the starting structure too where the guess goes far. A few collinear magnetic orders are tried wherever a moment survives, and the relaxation keeps the starting symmetry unless such an order lowers it. All this is at 0 K, for perfectly ordered crystals, without zero-point energy, spin–orbit coupling, a Hubbard U or long-range dispersion forces. VASP gives the energies, forces and stresses, and our own optimiser moves the atoms and the cell, with the stress corrected for the finite cutoff.", "caveats": ["Pure ZrO₂ is cubic only when very hot. Cubic crystals measured at room temperature usually hold Y or Ca, with O vacancies. This is the pure oxide."]}, "structure": {"cell": {"a": 5.087}, "sites": [["Zr", "4a", 0, 0, 0], ["O", "8c", 0.25, 0.25, 0.25]], "relaxed_in": "SCAN", "starting_structure": "a measured one from the Crystallography Open Database", "before_relaxation": {"space_group": "Fm-3m", "cell": {"a": 5.09}, "sites": [["Zr", "4a", 0, 0, 0], ["O", "8c", 0.25, 0.25, 0.25]]}}, "values": {"volume_Å3_per_atom": 10.97, "density_g_per_cm3": 6.22, "formation_energy_eV_per_atom": -3.736, "band_gap_eV": 3.87, "least_direct_gap_eV": 4.27, "magnetic_order": "none"}, "measured": ["Measured at an unlisted temperature: a = 5.090 Å (Katz, Journal of the American Ceramic Society 54, 531, 1971; COD 1521753). The relaxed volume is 0.2% smaller."], "notes_on_the_results": {"notes": ["Relaxed ZrO₂: space group Fm-3m, 3 atoms in the primitive cell, 10.97 Å³ per atom, 6.22 g/cm³", "Neighbours: Zr has 8 O at 2.20 Å [ZrO₈ cube]. O has 4 Zr at 2.20 Å. The shortest Zr–Zr distance is 3.60 Å.", "Formation energy: −3.736 eV per atom, from ω-Zr (space group P6/mmm; SCAN puts this form 15 meV per atom lower than hcp Zr) and O₂ molecules.", "Magnetism: no moments survive from a start with parallel spins.", "Band gap (SCAN): 3.87 eV, indirect, from X to Γ. The least direct gap is 4.27 eV, at X."]}, "run_times": {"this_calculation": ["VASP, SCAN single point, 2 runs (3 atoms): 34 s (9×9×9 k-mesh) and 7.8 min (5×5×5 k-mesh, spin-polarised, light settings) on 4 vCPUs (AMD EPYC).", "The learned potential PET-OMat, finite-difference Hessian to precondition DFT's relaxation (3 atoms): 9 s on 4 vCPUs (AMD EPYC).", "VASP, SCAN relaxation (3 atoms, 5×5×5 k-mesh, 3 steps): 52 s on 4 vCPUs (AMD EPYC).", "VASP, SCAN single point with band energies (3 atoms, 7×7×7 k-mesh, bands at 78 k-points): 66 s on 4 vCPUs (AMD EPYC).", "Together these used 42 vCPU-minutes."]}}